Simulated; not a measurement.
{"formula": "CaMgP2O7", "space_group": "P-1", "property": "surface energy and band edges", "of": {"face": "(0 0 1)", "termination": "2 O, with O at 0.13 Å beneath it as cut"}, "method": {"name": "r²SCAN on a slab, with HSE06 for the band edges that are marked so", "program": "dft", "known_error": "In our tests on ten faces, ionisation energies were on average 0.4 eV off in HSE06 and 0.8 in r²SCAN, and up to 1.1 and 1.7 too low (MgO), and seven faces' affinities 0.3 and 0.4 eV off on average, and up to 0.9 and 1.2; the surface energy is untested."}, "notes": ["The band edges are the crystal's own, and leave out the face's states in the gap.", "The cut breaks 9.6 Ca–O (2.33 to 2.54 Å) and 4.8 Mg–O (2.19 Å) bonds per nm², for the two new faces together.", "The slab is bare and stoichiometric. A learned potential (PET-OMat) chose its cut and starting positions, from which r²SCAN relaxed it, with its middle held. A reconstruction may have been missed.", "The remaining notes are on the crystal's structure and ground state.", "The gap in r²SCAN is typically 20 to 30% too narrow, by our tests."], "caution": "Some of these results are doubtful; see the notes after them.", "structure": {"cell": {"a": 6.437, "b": 6.531, "c": 6.622, "alpha": 66.14, "beta": 87.03, "gamma": 82.52}, "sites": [["Ca", "2i", 0.14, 0.2313, 0.3203], ["Mg", "2i", 0.3512, 0.4017, 0.7251], ["P", "2i", 0.142, 0.7307, 0.2493], ["P", "2i", 0.3709, 0.8615, 0.8276], ["O", "2i", 0.029, 0.3949, 0.7828], ["O", "2i", 0.066, 0.8838, 0.3631], ["O", "2i", 0.2195, 0.8947, 0.0169], ["O", "2i", 0.2716, 0.7066, 0.7534], ["O", "2i", 0.3283, 0.5542, 0.3646], ["O", "2i", 0.3743, 0.1023, 0.6575], ["O", "2i", 0.4158, 0.244, 0.063]], "relaxed_in": "r²SCAN", "starting_structure": "a guess, made by putting other elements into another crystal's structure, and relaxing or resizing it with learned potentials", "slab": {"atoms": 66, "thickness_A": 18.2, "surface_cell": {"a": 6.44, "b": 6.53, "gamma": 82.5}}}, "values": {"surface_energy_J_per_m2": 0.48, "ionisation_energy_eV": 7.78, "electron_affinity_eV": 1.69, "ionisation_energy_hse06_eV": 8.64, "electron_affinity_hse06_eV": 1.42, "gap_at_face_eV": 5.8, "filled_surface_states_above_valence_top_eV": 0.3, "tensile_surface_stress_averaged_over_directions_N_per_m": 1.7, "outer_atoms_move_out_from_slab_middle_A": {"O": {"least": -0.17, "greatest": 0.13}}}, "ground_state": {"method": "r²SCAN", "program": "dft", "energy_above_hull_meV_per_atom": 0, "magnetic_order": "none"}, "notes_on_the_results": {"notes": ["The gap is wider than any in our tests, so the band edges may be off by more than in those."]}, "run_times": {"this_property": ["The learned potential PET-OMat, first guess at the structure, which DFT may not use (22 atoms): 16 s on 4 vCPUs (AMD EPYC).", "The learned potential PET-OMat, screening and relaxations of candidate slabs, 3 runs (at most 128 atoms): from 2.1 min (1 face) to 20 min (16 faces) on 16 vCPUs, summing to 25 min.", "r²SCAN relaxation in a fixed cell, 6 runs (cell with vacuum): from 19 s (66 atoms, 9 k-points, 7 steps) to 53 s (66 atoms, 9 k-points, 6 steps) on 16 vCPUs, summing to 3.8 min.", "r²SCAN single point, 10 runs: from 13 s (22 atoms, 4×4×4 k-mesh) to 57 s (110 atoms, 12 k-points, cell with vacuum) on 16 vCPUs, summing to 4.8 min.", "r²SCAN single point, 2 runs (44 atoms, 4 k-points, cell with vacuum): 35 to 38 s each on 4 vCPUs (Intel Xeon).", "r²SCAN single point with band energies, 3 runs (bands at 20 k-points, cell with vacuum): from 33 s (66 atoms, 16 k-points) to 2.5 min (110 atoms, 12 k-points) on 16 vCPUs, summing to 4.6 min.", "r²SCAN single point with band energies, 2 runs (22 atoms, bands at 1 k-point): 16 s (3×3×3 k-mesh) and 19 s (36 k-points) on 4 vCPUs (Intel Xeon).", "HSE06 single point with band energies (22 atoms, 3×3×3 k-mesh, bands at 1 k-point): 19 s on 16 vCPUs (Intel Xeon).", "HSE06 single point, 3 runs (4 k-points, cell with vacuum): from 60 s (44 atoms) to 73 s (66 atoms) on 16 vCPUs (Intel Xeon), summing to 3.4 min.", "Together these used 11 vCPU-hours.", "These runs were for 3 cuts of its faces together."]}}